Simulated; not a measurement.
{"formula": "GeAs4Se7", "space_group": "P-3m1", "property": "infrared spectrum", "method": {"name": "r²SCAN+rVV10, from the harmonic vibrations at Γ and the Born charges, with the response to a field in r²SCAN", "program": "dft", "known_error": "In our tests of r²SCAN on 200 measured infrared and Raman lines of 41 crystals, half of the frequencies were within 1.6% and nine in ten within 7%, soft ones worst, but no intensity was compared with a measurement."}, "notes": ["By symmetry, the optical modes are 5A1g + 5Eg, seen in Raman spectra alone; and 6A2u + 6Eu, seen in infrared spectra alone.", "Only a few kinds of bond are examined in naming a mode's motion, so it may also stretch others.", "The lines are at their harmonic, transverse frequencies, and a negative one is imaginary. Stability away from Γ wasn't calculated. Intensities are areas, averaged over directions and for a mole of the formula as it's written. A relative one has the largest as 100, and is null where symmetry forbids the line. Brackets give the direction of the field that is absorbed. Only the main shares of the kinetic energy are given."], "caution": "Some of these results are doubtful; see the notes after them.", "structure": {"cell": {"a": 3.799, "c": 21.958}, "sites": [["Ge", "1a", 0, 0, 0], ["As", "2d", "1/3", "2/3", 0.1562], ["As", "2d", "1/3", "2/3", 0.4207], ["Se", "1b", 0, 0, 0.5], ["Se", "2c", 0, 0, 0.2211], ["Se", "2d", "1/3", "2/3", 0.6451], ["Se", "2d", "1/3", "2/3", 0.9245]], "relaxed_in": "r²SCAN+rVV10", "starting_structure": "a calculated one from the Alexandria database"}, "values": {"infrared_active_lines": 12, "strongest_line_cm-1": null, "as_calculated_for_the_unstable_structure": {"strongest_line_cm-1": null, "its_intensity_km_per_mol": null, "total_intensity_km_per_mol": 16919, "highest_polar_longitudinal_frequency_cm-1": 238, "lines": [{"frequency_cm-1": -53, "symmetry": "Eu (⊥ c)", "relative_intensity": 100, "raman_active": false, "kinetic_energy": "As 49%, Se 39%", "motion": "stretches As–Se"}, {"frequency_cm-1": 2, "symmetry": "Eu (⊥ c)", "relative_intensity": 4, "raman_active": false, "kinetic_energy": "As 68%, Se 25%"}, {"frequency_cm-1": 29, "symmetry": "A2u (∥ c)", "relative_intensity": 0, "raman_active": false, "kinetic_energy": "Se 60%, As 33%"}, {"frequency_cm-1": 39, "symmetry": "Eg", "relative_intensity": null, "raman_active": true, "kinetic_energy": "As 68%, Se 32%"}, {"frequency_cm-1": 51, "symmetry": "Eu (⊥ c)", "relative_intensity": 6, "raman_active": false, "kinetic_energy": "Se 77%, As 23%", "motion": "stretches As–Se"}, {"frequency_cm-1": 62, "symmetry": "Eg", "relative_intensity": null, "raman_active": true, "kinetic_energy": "As 65%, Se 35%"}, {"frequency_cm-1": 69, "symmetry": "A1g", "relative_intensity": null, "raman_active": true, "kinetic_energy": "Se 61%, As 39%"}, {"frequency_cm-1": 84, "symmetry": "Eu (⊥ c)", "relative_intensity": 0, "raman_active": false, "kinetic_energy": "Ge 59%, Se 22%, As 19%"}, {"frequency_cm-1": 98, "symmetry": "A1g", "relative_intensity": null, "raman_active": true, "kinetic_energy": "Se 62%, As 38%"}, {"frequency_cm-1": 118, "symmetry": "Eg", "relative_intensity": null, "raman_active": true, "kinetic_energy": "Se 69%, As 31%", "motion": "stretches As–Se"}, {"frequency_cm-1": 126, "symmetry": "A2u (∥ c)", "relative_intensity": 0, "raman_active": false, "kinetic_energy": "Se 71%, Ge 18%"}, {"frequency_cm-1": 145, "symmetry": "Eg", "relative_intensity": null, "raman_active": true, "kinetic_energy": "Se 96%"}, {"frequency_cm-1": 147, "symmetry": "Eu (⊥ c)", "relative_intensity": 0, "raman_active": false, "kinetic_energy": "Se 96%"}, {"frequency_cm-1": 148, "symmetry": "Eg", "relative_intensity": null, "raman_active": true, "kinetic_energy": "Se 68%, As 32%", "motion": "stretches As–Se"}, {"frequency_cm-1": 149, "symmetry": "Eu (⊥ c)", "relative_intensity": 0, "raman_active": false, "kinetic_energy": "Se 81%"}, {"frequency_cm-1": 164, "symmetry": "A2u (∥ c)", "relative_intensity": 2, "raman_active": false, "kinetic_energy": "Se 89%", "motion": "stretches As–Se"}, {"frequency_cm-1": 164, "symmetry": "A1g", "relative_intensity": null, "raman_active": true, "kinetic_energy": "Se 100%"}, {"frequency_cm-1": 184, "symmetry": "A2u (∥ c)", "relative_intensity": 2, "raman_active": false, "kinetic_energy": "Ge 50%, Se 45%", "motion": "stretches Ge–Se"}, {"frequency_cm-1": 229, "symmetry": "A2u (∥ c)", "relative_intensity": 1, "raman_active": false, "kinetic_energy": "As 55%, Se 39%", "motion": "stretches As–Se"}, {"frequency_cm-1": 238, "symmetry": "A2u (∥ c)", "relative_intensity": 0, "raman_active": false, "kinetic_energy": "As 60%, Se 35%", "motion": "stretches As–Se"}, {"frequency_cm-1": 246, "symmetry": "A1g", "relative_intensity": null, "raman_active": true, "kinetic_energy": "As 61%, Se 39%", "motion": "stretches As–Se"}, {"frequency_cm-1": 252, "symmetry": "A1g", "relative_intensity": null, "raman_active": true, "kinetic_energy": "As 62%, Se 38%", "motion": "stretches As–Se"}]}}, "ground_state": {"method": "r²SCAN+rVV10", "program": "dft", "energy_above_hull_meV_per_atom": 59, "magnetic_order": "none"}, "notes_on_the_results": {"notes": ["The mode at 53i cm⁻¹ would give the strongest line if its frequency were real. No line or strength counts as a value, since the structure is unstable.", "The Born charges, as means over directions and each element's atoms, are 5.25 for Ge, 6.84 for As and −4.66 for Se. A line's dipole needn't follow from the mean Born charges, since their principal values run from 3.08 to 6.34 for Ge, from 2.38 to 9.55 for As and from −6.52 to −0.62 for Se.", "An imaginary frequency means that in r²SCAN+rVV10 the crystal would distort along that vibration. Moving the atoms along the vibration at 53i cm⁻¹ would lower the space group to Cm or C2, or further, depending on how its components are combined.", "The remaining notes are on the crystal's structure and ground state.", "At its size, the gap in r²SCAN+rVV10 is typically 20 to 40% too narrow, by our tests, and can be under half the real one."]}, "run_times": {"this_property": ["r²SCAN+rVV10 finite-difference Γ-point phonons with their ground state (12 atoms, 200 k-points): 1.7 min on 16 vCPUs (AMD EPYC).", "r²SCAN DFPT permittivity and Born charges with their ground state (12 atoms, 200 k-points, 1,600-point k-mesh for the density and further k-points of its own for the field's response): 2.5 min on 16 vCPUs (AMD EPYC).", "Together these used 67 vCPU-minutes."]}}